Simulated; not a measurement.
{"formula": "Ni3Cu", "space_group": "Imm2", "property": "relaxed structure and formation energy", "method": {"name": "r²SCAN", "program": "dft", "known_error": "On magnetic metals in our tests, it missed measured formation enthalpies by 0.08 eV per atom and volumes by 2% on average. Its competing phases and elements may have used one too. Put on one zero, their energies agreed within 0.13 meV per atom in nine of ten, but about one magnetic run in fifty ended in another state."}, "notes": ["A learned potential took the relaxation's first steps, and DFT finished it. No distortion of lower symmetry was looked for, except any that an order of spins or orbitals brings, so the crystal may be unstable against one.", "The hull is built from a list of measured and predicted phases of these elements, in the same method. Most of those were relaxed by a learned potential and then loosely by DFT, which in a few left the potential's cell as it was.", "In our tests the cohesive energies of 22 transition metals missed by 0.4 eV per atom on average, and a compound carries its elements' errors in proportion.", "The states at the Fermi level are averaged over about 0.1 eV.", "A label such as Ni1 counts that element's sites, in the structure's order.", "The formation energy is relative to ferromagnetic fcc Ni and fcc Cu.", "r²SCAN can give a metal moments that are too large, or that the real one lacks, and can choose the wrong order."], "caution": "Some of these results are doubtful; see the notes after them.", "structure": {"cell": {"a": 2.467, "b": 8.118, "c": 4.286}, "sites": [["Ni", "2a", 0, 0, 0], ["Ni", "4d", 0, 0.2528, 0.3344], ["Cu", "2b", 0, 0.5, 0.9984]], "relaxed_in": "r²SCAN", "before_relaxation": {"source": "a calculated one from the Alexandria database", "space_group": "Imm2", "cell": {"a": 2.482, "b": 8.216, "c": 4.357}, "sites": [["Ni", "2a", 0, 0, 0], ["Ni", "4d", 0, 0.2526, 0.3268], ["Cu", "2b", 0, 0.5, 0.9979]]}}, "values": {"formation_energy_eV_per_atom": 0.059, "energy_above_hull_meV_per_atom": 59, "cohesive_energy_eV_per_atom": 4.4, "band_gap_eV": 0.0, "states_at_fermi_level_per_eV_per_atom": 0.81, "unenhanced_sommerfeld_coefficient_mJ_per_K2_per_mol_of_atoms": 1.9, "density_g_per_cm3": 9.27, "volume_Å3_per_atom": 10.73, "magnetic_order": "ferromagnetic", "kind_of_order_is_decided_in_this_method": true, "net_moment_μB_per_formula_unit": 1.87, "dimensions_of_bonding": 3, "is_polar": true, "nearest_neighbours_Å": {"Ni–Ni": 2.46, "Ni–Cu": 2.47}, "neighbours": {"Ni1": "8 Ni (4 at 2.46, 2 at 2.47 and 2 at 2.50 Å) and 4 Cu (2 at 2.47 and 2 at 2.48 Å) [anticuboctahedron]", "Ni2": "9 Ni (2 at 2.46, 6 at 2.47 and 1 at 2.50 Å) and 3 Cu (1 at 2.47 and 2 at 2.50 Å) [anticuboctahedron]", "Cu": "10 Ni (4 at 2.47, 2 at 2.48 and 4 at 2.50 Å) and 2 Cu at 2.47 Å [anticuboctahedron]"}, "lowest_mixture_of_other_formulas": [{"formula": "Ni", "share_of_atoms": 0.75}, {"formula": "Cu", "share_of_atoms": 0.25}], "energy_above_that_mixture_meV_per_atom": 59}, "notes_on_the_results": {"notes": ["Another structure of this formula, one from Alexandria in space group R-3m, lies 33 meV per atom below the crystal. That structure has a formation energy of 0.026 eV per atom and 10.7 Å³ per atom, and is listed with 4 atoms in its primitive cell. On its own mesh of k-points, that structure's gap is zero in r²SCAN."]}, "run_times": {"relaxation_and_ground_state": ["The learned potential PET-OMat, first guess at the structure, which DFT may not use (4 atoms): 9 s on 4 vCPUs (AMD EPYC).", "r²SCAN single point, 3 runs (4 atoms): from 11 s (1,024 k-points, light settings) to 17 s (1,024 k-points, spin-polarised, light settings) on 4 vCPUs (AMD EPYC), summing to 40 s.", "r²SCAN single point, 3 runs (8 atoms, spin-polarised): from 15 s (512 k-points, light settings) to 32 s (960 k-points) on 16 vCPUs (AMD EPYC), summing to 65 s.", "r²SCAN relaxation, 3 runs (spin-polarised): from 15 s (4 atoms, 960 k-points, 5 steps) to 72 s (4 atoms, 5,184 k-points, 6 steps) on 16 vCPUs (AMD EPYC), summing to 2.1 min.", "r²SCAN single point, 3 runs (spin-polarised, light settings): from 60 s (8 atoms, 512 k-points) to 3.0 min (4 atoms, 1,024 k-points) on 4 vCPUs (AMD EPYC), summing to 5.3 min.", "r²SCAN single point, 4 runs (8 atoms, 512 k-points, spin-polarised, light settings): 26 s to 2.5 min each on 16 vCPUs (AMD EPYC), summing to 5.2 min.", "r²SCAN single point with band energies (4 atoms, 5,184 k-points, bands at 766 k-points, spin-polarised): 43 s on 16 vCPUs (AMD EPYC).", "Together these used 2.9 vCPU-hours."]}}